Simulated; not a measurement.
{"step": "Rh(MeCp)* + H* → Rh* + MeCpH*", "abbreviations": {"MeCpH": "1-methylcyclopentadiene, C6H8", "MeCp": "methylcyclopentadienyl, C6H7"}, "face": "Rh(211)", "about": "Part of a network of reactions for the thermal atomic layer deposition of Rh on itself. The slab was cut from the crystal at rev-vdW-DF2's lattice (a = 3.811 Å), and is 8.4 Å thick, with its lowest 50% of atoms held. It has (111) terraces three atoms wide, between (100) steps. In rev-vdW-DF2's tests of this slab with Cl, CO and an adatom, a finer k-mesh than the energies' moved an energy of adsorption by up to 0.02 eV (1.3%), a wider cell (where the site was the same) by 0.006 eV (0.4%), and more held layers by 0.03 eV (1.7%), where the percentages are of those energies' mean size. The clean slab has no moment in rev-vdW-DF2, but r²SCAN+rVV10 has a magnetic state that is 2 meV an atom lower, which isn't used.", "method": "Plane-wave PAW DFT in our DFT code. rev-vdW-DF2 made the structures and vibrations, from starts that learned potentials proposed, and r²SCAN+rVV10, optB88-vdW and RPBE are single points on those structures. optB88-vdW is close kin to rev-vdW-DF2, so their agreement shows little, and RPBE has no dispersion, so it binds large fragments too weakly. A star marks what is adsorbed. Each fragment is alone in its cell on a clean face, where a film that grows is crowded and rough. Energies are electronic, with no zero-point energy unless they say so. The slab is Rh72, with its lowest 36 atoms held, in a cell of 1.07 nm² by 27.5 Å, with a dipole correction. Its k-mesh is 2×2 shifted for structures and 3×3 for energies, which are extrapolated from a Gaussian smearing of 0.2 eV. Each energy had a search for lower electronic states. rev-vdW-DF2's also tested for a magnet, and the other methods have spin only where it found one. Wavenumbers are with the slab held still, so by the reduced mass the stretch of a bond to one of its atoms is too low, by up to about half where that atom is much the lighter. Reactants and products are each at their lowest found, and apart, from runs that aren't among those timed here. Atoms count as bonded within 1.22 times the sum of their covalent radii plus 0.1 Å, and hollows of different stacking aren't told apart.", "search": "The learned potential PET-MAD began 64 scans, and refined the lowest. Another learned potential climbed from 32 copies of the lowest tops. DFT tried 2 of the lowest paths, and a lower one may exist. Moves between sites and conformers are taken to be faster than the step. One calculator jumped between all these structures, which is the likely cause of any warning on its trajectory's energy.", "known_errors": ["Against 15 barriers of small molecules on Ru, Rh, Ir and NiAl, derived from measurements (three are those of functionals that match molecular beams, one of them RPBE), the mean absolute error was 0.41 eV (46% of the mean size) in rev-vdW-DF2, 0.50 (55%) in r²SCAN+rVV10, 0.35 (39%) in optB88-vdW and 0.16 (18%) in RPBE. On average rev-vdW-DF2 put the 7 from the gas 0.56 eV (77%) too low, the 5 splittings on the surface 0.29 eV (31%) too low and the 3 recombinations 0.28 eV (22%) too high. In rev-vdW-DF2, 29 differences between them of over 0.2 eV (0.87 on average) were 58% off, and 86% had the right sign. So rev-vdW-DF2 missed our pass mark (0.2 eV and 25%, with differences under 50% off and 85% right in sign). RPBE met it. Trends between faces are barely tested. No measured case had a halogen, a precursor or a large ligand, or was on Mo or a silicide.", "In all 26 whole reactions that were checked against tabulated enthalpies (of metal halides, carbonyls and RuO₄), all four methods put the way from the gaseous precursor to the film too far uphill, by a mean 1.6 to 1.9 eV a molecule (47% to 57% of the mean size). Their spread doesn't show this error, and how it's shared among the steps is unknown.", "A random 162 steps were searched again on PET-MAD alone, about three times as hard and from another seed. In rev-vdW-DF2 its top was over 0.1 eV lower (about 14% of a typical barrier) in 24, and that much higher in 11. Only 10 of the lower ones were converged saddles that lead to the products, and those were at most 0.5 eV lower.", "As a test of the program alone, VASP made r²SCAN+rVV10 single points on the same structures for 1099 steps of smaller fragments without spin. Its barriers differed from our DFT code's by a mean 0.004 eV (0.6% of their mean size), and by at most 0.03."], "outcome": "The top is a saddle that was converged on DFT's forces, with a negative curvature along its mode. DFT relaxations from its two sides gave the structures before and after it. Those could stop at 0.05 eV/Å, so either may be a shelf and no true minimum. It's the highest point of a path of several stages, not all of which DFT followed.", "top_above_the_reactants_eV": {"r²SCAN+rVV10": 1.55, "optB88-vdW": 1.45, "RPBE": 1.66}, "reaction_energy_eV": {"rev-vdW-DF2": 0.38, "r²SCAN+rVV10": 0.47, "optB88-vdW": 0.29, "RPBE": 0.3, "range": "0.18 eV, 50% of their mean size (0.18 eV without RPBE)", "signs": "agree"}, "rates": {"about": "By transition-state theory, at kT/h over the highest in free energy of the top and the two sides, with no tunnelling, diffusion or count of equivalent paths. Where two fragments meet, a constant is per site, and is to be multiplied by both coverages. The adsorbate's atoms vibrate harmonically on a rigid slab, with imaginary modes and those under 50 cm⁻¹ raised to that, which understates the entropy of what is loosely bound.", "°C": [200, 300, 400], "forward": {"rev-vdW-DF2_zero_point_change_to_the_top_eV": 0.06, "rev-vdW-DF2_prefactor_over_the_top_at_300_°C_per_s": "1.7e+12", "log10_rate_constant_per_s": {"rev-vdW-DF2": [-4.0, -1.2, 0.8], "r²SCAN+rVV10": [-5.0, -2.0, 0.1], "optB88-vdW": [-3.8, -1.1, 0.9], "RPBE": [-6.1, -2.9, -0.7], "range": [2.3, 1.8, 1.6], "range_without_RPBE": [1.2, 0.9, 0.8]}}, "backward": {"rev-vdW-DF2_zero_point_change_to_the_top_eV": -0.07, "rev-vdW-DF2_prefactor_over_the_top_at_300_°C_per_s": "2.0e+12", "log10_rate_constant_per_s": {"rev-vdW-DF2": [1.5, 3.4, 4.8], "r²SCAN+rVV10": [1.5, 3.4, 4.8], "optB88-vdW": [0.8, 2.8, 4.2], "RPBE": [-1.4, 1.0, 2.7], "range": [2.9, 2.4, 2.1], "range_without_RPBE": [0.7, 0.6, 0.6]}}}, "in_rev-vdW-DF2": {"apart": {"Rh(MeCp)*": "Rh to 5 Rh; C to 1 Rh (×4)", "H*": "H to 2 Rh", "Rh*": "Rh to 5 Rh", "MeCpH*": "C to 1 Rh (×4)"}, "along_the_path": {"before": {"eV_against_the_top_on_the_structures_mesh": -0.44, "parting_Rh1–C11_Å": 2.7, "forming_C7–H15_Å": 1.11, "bonded": "Rh to 5 Rh; C to 1 Rh (×4)"}, "top": {"eV_against_the_top_on_the_structures_mesh": 0.0, "parting_Rh1–C11_Å": 3.25, "forming_C7–H15_Å": 1.14, "bonded": "Rh to 5 Rh; C to 1 Rh (×4); C to 2 Rh; H to 1 Rh"}, "after": {"eV_against_the_top_on_the_structures_mesh": -0.1, "parting_Rh1–C11_Å": 3.54, "forming_C7–H15_Å": 1.17, "bonded": "Rh to 5 Rh; C to 1 Rh (×5); H to 1 Rh"}}, "at_the_top": {"bonds_to_the_slab_Å": {"Rh1–Rh(s)": [2.51, 2.55, 2.57, 2.64, 2.66], "C6–Rh(s)": [2.19], "C7–Rh(s)": [2.53], "C9–Rh(s)": [2.37, 2.42], "C11–Rh(s)": [2.12], "C13–Rh(s)": [2.27], "H15–Rh(s)": [1.95]}, "own_bonds_Å": {"C2–C6": 1.52, "C6–C7": 1.54, "C7–C9": 1.53, "C9–C11": 1.45, "C6–C13": 1.48, "C11–C13": 1.44, "C7–H15": 1.14}, "bader_charge_e": -0.19, "bader_charges_e": {"Rh1": -0.02, "C2": 0.02, "C6": -0.06, "C7": -0.02, "C9": -0.14, "C11": -0.09, "C13": -0.11}, "work_function_eV": {"clean": 5.15, "with_it": 4.2}, "d_band_centre_of_the_bonded_atoms_when_clean_eV": -1.77, "largest_move_of_a_slab_atom_Å": 0.16, "wavenumbers_cm-1": "71i 90 107 116 135 180 195 219 240 263 312 348 440 552 583 659 761 787 818 855 871 908 939 976 992 1007 1033 1089 1161 1191 1243 1319 1320 1347 1413 1419 1487 2478 2840 2873 2917 2946 2994 2995 3081", "structure_Å": "Rh1 0.00 0.00 0.70; C2 -3.46 -4.44 2.18; H3 -3.64 -4.34 3.27; H4 -2.52 -4.99 2.03; H5 -4.27 -5.05 1.75; C6 -3.41 -3.06 1.54; C7 -4.66 -2.18 1.73; H8 -5.17 -2.46 2.68; C9 -4.16 -0.74 1.83; H10 -4.80 0.02 2.31; C11 -2.76 -0.83 2.20; H12 -2.22 -0.08 2.77; C13 -2.30 -2.17 1.92; H14 -1.35 -2.56 2.30; H15 -5.52 -2.39 1.01; Rh(s) -1.11 0.92 -1.41; Rh(s) 1.01 -0.84 -1.44; Rh(s) 1.33 1.73 -0.67; Rh(s) -0.36 -2.55 0.05; Rh(s) -2.45 -0.80 0.11; Rh(s) -2.89 -3.39 -0.56; Rh(s) -4.98 -1.71 -0.74; Rh(s) -4.66 0.79 0.09"}}, "notes_on_the_results": {"doubts": ["Rh(MeCp)* has a ring that lies on the slab, and holds its Rh by only one carbon, so it's well on the way to splitting."]}, "run_times": ["a search for a fragment's poses with the learned potential PET-MAD (86 atoms): 648 s on 16 vCPUs (AMD EPYC).", "a search for a step's saddles with the learned potential PET-MAD (87 atoms): 3,389 s on 16 vCPUs (AMD EPYC).", "rev-vdW-DF2 search for a saddle and its ends in our DFT code, with the learned potential PET-MAD choosing the steps (87 atoms): 1,390 s on 16 vCPUs (Intel Xeon).", "rev-vdW-DF2 relaxation of a slab in our DFT code (72 atoms): 34 s on 16 vCPUs (AMD EPYC).", "rev-vdW-DF2 single point on a slab in our DFT code, with a search for lower electronic states, 3 runs (72 to 87 atoms): 21 to 443 s each on 16 vCPUs (AMD EPYC).", "r²SCAN+rVV10 single point on a slab in our DFT code, with a search for lower electronic states, 2 runs (72 to 87 atoms): 139 to 695 s each on 16 vCPUs (AMD EPYC, Intel Xeon).", "optB88-vdW single point on a slab in our DFT code, with a search for lower electronic states, 2 runs (72 to 87 atoms): 38 to 144 s each on 16 vCPUs (AMD EPYC).", "RPBE single point on a slab in our DFT code, with a search for lower electronic states, 2 runs (72 to 87 atoms): 29 to 51 s each on 16 vCPUs (AMD EPYC).", "searches for saddles and their ends with a learned potential, and not DFT (87 atoms): 34 s on one shared H100.", "rev-vdW-DF2 force constants of an adsorbate by finite differences in our DFT code, 3 runs (87 atoms): 557 to 640 s each on 16 vCPUs (AMD EPYC)."]}